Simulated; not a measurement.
{"formula": "EuP5O14", "space_group": "P2_1/c", "property": "magnetic ground state among collinear orders", "method": {"name": "r²SCAN", "program": "dft", "known_error": "On compounds whose moments are Eu's in our tests, it told rightly whether a magnet has a net moment or is an antiferromagnet in 40 of 65, gave a net moment to 25 of the 51 antiferromagnets, and gave moments to all 6 that have no magnetic order. Its competing phases and elements may have used any of our builds. Put on one zero, their energies agreed within 0.13 meV per atom in nine of ten, but about one magnetic run in fifty ended in another state."}, "notes": ["The moments are spins alone, and a site's is that within a sphere whose radius is about 0.4 of its atom's shortest bond.", "r²SCAN puts Eu's filled 4f levels too high, which narrows the gap of a compound of divalent Eu or closes it, and its volume can be 5% too small. It also binds trivalent Eu too weakly, by about 0.6 eV for each Eu atom beyond its usual error, in our test against measurement.", "Beside the open 4f shell of trivalent Ce, Eu or Yb, the gap in r²SCAN usually opens at the 4f levels, and was 4 to 8 times too narrow in our tests on five oxides."], "caution": "Some of these results are doubtful; see the notes after them.", "structure": {"cell": {"a": 8.758, "b": 8.965, "c": 12.974, "beta": 90.61}, "sites": [["Eu", "4e", 0.2214, 0.1894, 0.0016], ["P", "4e", 0.0106, 0.5081, 0.7027], ["P", "4e", 0.1843, 0.7451, 0.4998], ["P", "4e", 0.2518, 0.5468, 0.165], ["P", "4e", 0.276, 0.5518, 0.836], ["P", "4e", 0.4915, 0.0031, 0.8272], ["O", "4e", 0.0304, 0.6865, 0.9926], ["O", "4e", 0.0839, 0.1202, 0.8517], ["O", "4e", 0.0864, 0.5673, 0.2067], ["O", "4e", 0.0884, 0.1156, 0.1495], ["O", "4e", 0.1332, 0.6015, 0.77], ["O", "4e", 0.2084, 0.5823, 0.4983], ["O", "4e", 0.267, 0.0964, 0.3827], ["O", "4e", 0.2736, 0.6936, 0.1014], ["O", "4e", 0.2799, 0.0917, 0.6084], ["O", "4e", 0.2951, 0.6847, 0.9131], ["O", "4e", 0.3596, 0.5792, 0.259], ["O", "4e", 0.4154, 0.5828, 0.7649], ["O", "4e", 0.4161, 0.1155, 0.1241], ["O", "4e", 0.4219, 0.1236, 0.8884]], "relaxed_in": "r²SCAN", "starting_structure": "a calculated one from the Materials Project"}, "values": {"magnetic_order": "ferromagnetic", "kind_of_order_is_decided_in_this_method": false, "net_moment_μB_per_formula_unit": 6.0, "magnetisation_T": 0.27, "site_moments_μB": {"Eu": 5.94}, "list_of_orders": [{"order": "parallel spins", "energy_meV_per_magnetic_atom": 0}, {"order": "spins opposed in none of the Eu–Eu pairs at 5.16 Å, half at 6.58 Å and none at 6.79 Å", "energy_meV_per_magnetic_atom": 0.0}, {"order": "spins opposed in none of the Eu–Eu pairs at 5.16 Å, half at 6.58 Å and all at 6.79 Å", "energy_meV_per_magnetic_atom": 0.0}, {"order": "spins opposed in none of the Eu–Eu pairs at 5.16 Å, all at 6.58 Å and none at 6.79 Å", "energy_meV_per_magnetic_atom": 0.0}, {"order": "spins opposed in all of the Eu–Eu pairs at 5.16 Å, all at 6.58 Å and all at 6.79 Å", "energy_meV_per_magnetic_atom": 0.1}]}, "ground_state": {"method": "r²SCAN", "program": "dft", "energy_above_hull_meV_per_atom": 0}, "notes_on_the_results": {"notes": ["By their coarse meshes of k-points, the list's energies can be several meV off.", "The lowest orders that were compared lie within 1 meV per magnetic atom of each other, so in this method the crystal would order only below about 10 K, if at all, unless other pairs of spins couple more strongly.", "Learned potentials relaxed some other structures of this formula and put them higher, and DFT didn't calculate them, so one may still be lower.", "Its Eu has a moment of about 6 μB, which marks it as trivalent, or nearly so. The real trivalent ion has no moment in its ground state, since its orbital moment, which is left out here, cancels its spin. r²SCAN also puts its one empty majority-spin 4f level at or just above the Fermi level, which closes any real gap or makes it far too narrow.", "The magnetic order is undecided, since the lowest states are too close to rank with confidence. One of them has opposed spins and no net moment, and the values are for another.", "This is the lowest state found from 17 collinear starts. The list's distances and energies, per Eu, are from rougher runs with fewer k-points, on the structure relaxed from parallel spins. In the rougher runs, an opposed order at +0.1 meV per Eu has a gap in r²SCAN that is 0.05 eV wider than parallel spins'. The list leaves out further states, from +0.1 up."]}}